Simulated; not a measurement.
{"formula": "LiLaMg2Ge2", "space_group": "P-3m1", "property": "band gap", "method": {"name": "HSE06, without phonons or spin–orbit coupling", "program": "dft", "known_error": "In our tests HSE06 closed several narrow gaps, of up to 0.3 eV, and an optical one of 0.75 eV. A zero can also be false where the real crystal has a lower symmetry."}, "values": {"band_gap_eV": 0.0}, "structure": {"cell": {"a": 4.528, "c": 7.278}, "sites": [["Li", "1a", 0, 0, 0], ["La", "1b", 0, 0, 0.5], ["Mg", "2d", "1/3", "2/3", 0.1475], ["Ge", "2d", "1/3", "2/3", 0.7526]], "relaxed_in": "r²SCAN", "starting_structure": "a calculated one from the Alexandria database"}, "ground_state": {"method": "r²SCAN", "program": "dft", "energy_above_hull_meV_per_atom": 0, "band_gap_eV": 0.0, "magnetic_order": "none"}, "notes_on_the_results": {"notes": ["The valence and conduction bands overlap, by at least 0.40 eV."]}, "run_times": {"this_property": ["HSE06 single point with band energies (6 atoms, 144 k-points, bands at 4 k-points): 34 s on 16 vCPUs (Intel Xeon)."]}}